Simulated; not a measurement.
{"formula": "CsLiYBr5", "space_group": "C2/c", "property": "effective masses", "method": {"name": "r²SCAN+rVV10 without spin–orbit coupling or phonons, as the bare bands' conductivity masses, averaged over each edge's carriers at 300 K", "program": "The DFT code and BoltzTraP2 26.3.1", "known_error": "We have no test on bands as narrow as its holes', whose masses depend strongly on the functional, and whose real carriers often hop as small polarons, while in our tests the electrons' masses of 12 semiconductors were 8% off HSE06's."}, "notes": ["A carrier's mass is the harmonic mean over directions.", "The distance to the next band is the least at one k-point, among the states within 0.1 eV of the edge.", "Coordinates of k are in the reciprocal axes of the conventional cell.", "The remaining notes are on the crystal's structure and ground state.", "The gap of a halide in r²SCAN+rVV10 is typically 25 to 35% too narrow, by our tests."], "caution": "Some of these results are doubtful; see the notes after them.", "structure": {"cell": {"a": 9.21, "b": 12.642, "c": 10.384, "beta": 109.91}, "sites": [["Cs", "4e", 0, 0.3538, 0.25], ["Li", "4e", 0, 0.6889, 0.25], ["Y", "4a", 0, 0, 0], ["Br", "4e", 0, 0.0766, 0.25], ["Br", "8f", 0.105, 0.2007, 0.6005], ["Br", "8f", 0.198, 0.4245, 0.9412]], "relaxed_in": "r²SCAN+rVV10", "starting_structure": "a calculated one from the Alexandria database"}, "values": {"electron_mass_mₑ": 1.8, "electron_masses_by_direction_mₑ": {"at 3° from c": 0.69, "at 3° from the normal to the bc plane": 6.0, "along b": 16}, "electron_density_of_states_mass_mₑ": 2.8, "effective_density_of_conduction_states_at_300_K_per_cm3": 1.2e+20, "conduction_bottom_at": "Γ", "distance_to_the_next_conduction_band_eV": 0.1, "hole_mass_mₑ": 7.6, "hole_masses_by_direction_mₑ": {"along b": 5.6, "at 8° from a": 5.8, "at 8° from the normal to the ab plane": 22}, "hole_density_of_states_mass_mₑ": 11, "effective_density_of_valence_states_at_300_K_per_cm3": 9.4e+20, "valence_top_at": "zone-boundary point k = (0.5, 0.5, 0)", "distance_to_the_next_valence_band_eV": 0.0}, "ground_state": {"method": "r²SCAN+rVV10", "program": "dft", "energy_above_hull_meV_per_atom": 52, "magnetic_order": "none"}, "notes_on_the_results": {"notes": ["With spin–orbit coupling the valence top is at Γ, so the holes' masses may differ from these."]}, "run_times": {"this_property": ["r²SCAN+rVV10 single point with band energies, 6 runs (16 atoms, 18 k-points): from 10 s (bands at 19 k-points) to 65 s (bands at 320 k-points) on 16 vCPUs, summing to 2.6 min.", "BoltzTraP2, band interpolation and Boltzmann transport (16 atoms, 14 bands, 502 irreducible k-points): 15 s on 4 vCPUs (AMD EPYC).", "Together these used 42 vCPU-minutes."]}}